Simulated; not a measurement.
{"series": "Cl in place of Ni at the interfaces of NiSi (MnP type)", "what_changes": "the other material or the faces that meet", "about": "These values are gathered from the members' own records, and the series may have further members that aren't given here. A pair of members is compared in the methods that have both. The methods disagree on it if two put it in opposite orders, each by more than any stated margin, and it's otherwise too close to tell if one is within that margin. Signs are counted likewise. A percentage is null where the mean size is within the margin. Agreement between methods doesn't show that they're right.", "quantities": [{"quantity": "segregation energy, in eV: the guest's lowest form at the interface less its lowest in the bulk, so negative where it's bound", "methods_and_checks": [{"for": ["coincidence interface of Pnma NiSi(010) with two sheets of graphene"], "about": "r²SCAN+rVV10 relaxations, from a learned potential's search, with the other methods as single points on those structures, scaled to their own lattices. They're at 0 K, with one guest in a small periodic cell. A guest is kept to its named sort of site, in the bulk too, though it may prefer another. In our tests on 6 cases at interfaces, twice the area moved the lowest segregation energy by 0.04 eV on average (8% of the mean size, and at most 0.11 eV), and the change in the work of separation by 0.07 eV on average (8% of the mean size, and at most 0.18 eV). Harder searches on other potentials found a form over 0.05 eV lower, in the bulk or at the interface, in none of 20 random cases, and on the faces in 4 of 20. None of those tests had a compound wire or SiO2. Too few measurements could be compared to pass or fail our segregation energies at interfaces. Against the only one, a loosely measured enthalpy at Al's interface with Al₂O₃, r²SCAN bound the guest too weakly, by 57% of the measured size."}, {"for": ["coincidence interface of Pnma NiSi(010) with Ta-terminated WC-type TaN(0001)"], "about": "r²SCAN relaxations, from a learned potential's search, with the other methods as single points on those structures, scaled to their own lattices. They're at 0 K, with one guest in a small periodic cell. A guest is kept to its named sort of site, in the bulk too, though it may prefer another. In our tests on 6 cases at interfaces, twice the area moved the lowest segregation energy by 0.04 eV on average (8% of the mean size, and at most 0.11 eV), and the change in the work of separation by 0.07 eV on average (8% of the mean size, and at most 0.18 eV). Harder searches on other potentials found a form over 0.05 eV lower, in the bulk or at the interface, in none of 20 random cases, and on the faces in 4 of 20. None of those tests had a compound wire or SiO2. Too few measurements could be compared to pass or fail our segregation energies at interfaces. Against the only one, a loosely measured enthalpy at Al's interface with Al₂O₃, r²SCAN bound the guest too weakly, by 57% of the measured size."}], "members": [{"member": "coincidence interface of Pnma NiSi(010) with two sheets of graphene", "note": "In RPBE+D4, in the perfect crystal, the program questioned a state or an energy (dispersion_reference_change).", "r²SCAN+rVV10": -5.73, "rev-vdW-DF2": -5.19, "RPBE+D4": -5.88}, {"member": "coincidence interface of Pnma NiSi(010) with Ta-terminated WC-type TaN(0001)", "note": "The clean interface already has Si near a site of the crystal's Ni (1.1 Å from the plane). Sites here are named by their atoms in the clean cell. So a guest or vacancy in such an atom's place is really on the other sublattice, and its binding includes that antisite's removal, while the other element in its place restores the crystal's order.", "r²SCAN": -3.18, "PBEsol": -3.16, "RPBE": -2.89}]}, {"quantity": "change in the ideal work of separation, in eV for each guest, when the interface is parted into two free faces, with the guest on the face of the wire", "methods_and_checks": [{"for": ["coincidence interface of Pnma NiSi(010) with two sheets of graphene"], "about": "r²SCAN+rVV10 relaxations, from a learned potential's search, with the other methods as single points on those structures, scaled to their own lattices. They're at 0 K, with one guest in a small periodic cell. A guest is kept to its named sort of site, in the bulk too, though it may prefer another. In our tests on 6 cases at interfaces, twice the area moved the lowest segregation energy by 0.04 eV on average (8% of the mean size, and at most 0.11 eV), and the change in the work of separation by 0.07 eV on average (8% of the mean size, and at most 0.18 eV). Harder searches on other potentials found a form over 0.05 eV lower, in the bulk or at the interface, in none of 20 random cases, and on the faces in 4 of 20. None of those tests had a compound wire or SiO2. This sort missed its lab check, of the sign of a guest's effect on adhesion. With the guest in the lowest form that counted on either face, r²SCAN (in some cases r²SCAN+rVV10) had the right sign in 12 of 13 cases where it lowers a measured adhesion, and in 6 of 11 where it raises one (3 of 11 before we found values on oxides' faces unsound, and stopped counting them). With the guest kept on the wire's face those were 9 of 13 and 9 of 11. Most of the measurements are loose, and a bare face can be far more reactive than a real one."}, {"for": ["coincidence interface of Pnma NiSi(010) with Ta-terminated WC-type TaN(0001)"], "about": "r²SCAN relaxations, from a learned potential's search, with the other methods as single points on those structures, scaled to their own lattices. They're at 0 K, with one guest in a small periodic cell. A guest is kept to its named sort of site, in the bulk too, though it may prefer another. In our tests on 6 cases at interfaces, twice the area moved the lowest segregation energy by 0.04 eV on average (8% of the mean size, and at most 0.11 eV), and the change in the work of separation by 0.07 eV on average (8% of the mean size, and at most 0.18 eV). Harder searches on other potentials found a form over 0.05 eV lower, in the bulk or at the interface, in none of 20 random cases, and on the faces in 4 of 20. None of those tests had a compound wire or SiO2. This sort missed its lab check, of the sign of a guest's effect on adhesion. With the guest in the lowest form that counted on either face, r²SCAN (in some cases r²SCAN+rVV10) had the right sign in 12 of 13 cases where it lowers a measured adhesion, and in 6 of 11 where it raises one (3 of 11 before we found values on oxides' faces unsound, and stopped counting them). With the guest kept on the wire's face those were 9 of 13 and 9 of 11. Most of the measurements are loose, and a bare face can be far more reactive than a real one."}], "members": [{"member": "coincidence interface of Pnma NiSi(010) with two sheets of graphene", "note": "In RPBE+D4, in the perfect crystal, the program questioned a state or an energy (dispersion_reference_change).", "r²SCAN+rVV10": -1.04, "rev-vdW-DF2": -0.99, "RPBE+D4": -1.17}, {"member": "coincidence interface of Pnma NiSi(010) with Ta-terminated WC-type TaN(0001)", "note": "In r²SCAN, on the faces, the cell without the guest is magnetic, which may be an artefact. The clean NiSi parts more easily within itself, so this isn't where the joint would break, and its own atoms may also gain by staying on the other face. The clean interface already has Si near a site of the crystal's Ni (1.1 Å from the plane). Sites here are named by their atoms in the clean cell. So a guest or vacancy in such an atom's place is really on the other sublattice, and its binding includes that antisite's removal, while the other element in its place restores the crystal's order.", "r²SCAN": -3.95, "PBEsol": -3.57, "RPBE": -3.76}]}]}